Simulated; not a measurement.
{"material": "amorphous Zr₀.₈B₀.₂O₁.₆₃N₀.₁₈ on monolayer MoS₂", "family": "amorphous insulators on monolayer channels", "design": {"channel": "MoS2", "host": "Zr", "guest": "B", "share": 0.2, "nitrogen": 0.1}, "what": "one periodic stack of amorphous Zr₀.₈B₀.₂O₁.₆₃N₀.₁₈ and monolayer MoS₂, with two interfaces", "formula": "Mo12Zr33B8H8N8O70S24", "method": "A stack is periodic, with one perfect trigonal prismatic sheet of 12 formula units between the two faces of a film of the insulator. The film was melted and quenched alone by the learned potential PET-MAD, with every mass set to 25 u, and four hydrogens on each face, which extra anions balance (two H₂O in an oxide). Restraints kept it within 21 Å, the anions apart, and each hydrogen on an anion near its face. That potential, with D3's dispersion, laid the sheet on the film and set the stack's height. Then r²SCAN+rVV10 relaxed its atoms for up to about eight steps at Γ, and r²SCAN at one other k-point lined up the sheet and the film's middle by the potentials at their atoms. The insulator's edges are medians over 6 cells of the glass alone, which PET-MAD quenched and r²SCAN relaxed. They are from PBE0 with 1/ε∞ of exact exchange, in one snapshot of PET-MAD's zero-point and 300 K vibrations. The sheet is cut from the 2H crystal, as r²SCAN+rVV10 relaxes that. Its edges are the free sheet's in HSE06, each moved as spin–orbit coupling moves r²SCAN's. The code is our DFT code, but for the crystal, the spin–orbit shifts and the glass's ε∞, which are VASP's.", "check_against_measurements": {"summary": "This method failed its check, against 20 barriers for holes by photoemission on MoS₂ and WS₂ of one or more layers. A change of insulator was 1.31 eV off (root mean square), where 0.5 was allowed and predicting no change gives 1.28. The values were 1.0 eV off, and the worst, one each of TiO₂ and ZnO, 2.5 eV. Three changes of channel on silica were 0.95 eV off, against 0.57. Six conduction edges by internal photoemission were from 0.4 eV too low to 1.4 eV too high. These figures are from before hydrogen was tethered to the anions in the melt. The channel's gap, which the barrier for electrons subtracts, is unchecked, as are the density, the permittivity and the bonds.", "properties": {}}, "caveats": ["The barriers rest on the dipoles of the film's faces, which the potential and the assumed amount of hydrogen set, and the standard errors leave that out. The potential feels no long-range field, and nothing keeps a film unpolarised. So a stack's barriers are for the film's middle, between faces whose own can differ by 2 eV. An insulator that is grown on a sheet may meet it quite differently, and its screening of the sheet's gap isn't included.", "A stack has a gap if r²SCAN gives it over 0.3 eV at its one k-point. The others are averaged in, and the mean is unsound if they are the majority.", "By our own rule, a cell is partly crystallised if its cations' strongest Bragg peak is over half a perfect crystal's. Glassy ones have 0.15 to 0.4 of it, and some lie between.", "The hybrid's gaps of these glasses can miss those of real films by about 2 eV either way. Silica's is 9.9 eV against a measured 8.9 (Afanas'ev and Stesmans, 2000).", "The quick quench leaves defects in some films, such as molecules of water, or silicon with under four anions."], "against_photoemission": "This very pair wasn't compared. In the check's ZrO₂ on monolayer MoS₂, the barrier for holes is 1.51 eV below one group's measured value. In the check's ZrO₂ on multilayer MoS₂, the barrier for holes is 0.23 eV above one group's measured value. Those two groups' measurements conflict by about 1.7 eV, once the calculated change with thickness is allowed for. Nitrogen moves the valence edge, and this design may miss by another amount.", "this_stack": {"electron_barrier_ev": 1.918, "hole_barrier_ev": 0.982, "r2scan_gap_at_one_k_point_ev": 1.871}, "mean_of_all_stacks": {"electron_barrier_ev": 1.737, "hole_barrier_ev": 1.161, "percent_with_a_gap": 100.0}, "partly_crystallised": false, "strongest_bragg_peak_of_the_cations": 0.243, "closest_pair_across_without_hydrogen": {"atoms": "S–O", "angstrom": 2.83}, "hydrogens_on_no_anion": 0, "oxygens_with_two_or_more_hydrogens": 0, "quench_ps": 14.4, "structure_from_learned_potential": {"lattice_angstrom": [[11.0, 0.0, 0.0], [-5.5, 9.526, 0.0], [0.0, 0.0, 23.294]], "sites_fractional": [["Mo", 0.187, 0.6788, 0.0504], ["S", 0.8539, 0.348, 0.9881], ["S", 0.8528, 0.3466, 0.1198], ["Mo", 0.3523, 0.0122, 0.0511], ["S", 0.018, 0.6776, 0.9844], ["S", 0.0243, 0.6817, 0.1168], ["Mo", 0.1861, 0.1792, 0.052], ["S", 0.8506, 0.8443, 0.9857], ["S", 0.8538, 0.8445, 0.1192], ["Mo", 0.3525, 0.5115, 0.0525], ["S", 0.0185, 0.1789, 0.9859], ["S", 0.0201, 0.1785, 0.1194], ["Mo", 0.5186, 0.8442, 0.0524], ["S", 0.186, 0.5099, 0.9854], ["S", 0.1872, 0.5147, 0.1188], ["Mo", 0.5186, 0.3458, 0.0522], ["S", 0.186, 0.0136, 0.9844], ["S", 0.186, 0.0122, 0.1182], ["Mo", 0.6851, 0.6777, 0.0528], ["S", 0.3522, 0.3457, 0.9855], ["S", 0.352, 0.3449, 0.1192], ["Mo", 0.8528, 0.0115, 0.0526], ["S", 0.5192, 0.6776, 0.9859], ["S", 0.5189, 0.6782, 0.1195], ["Mo", 0.6855, 0.1781, 0.053], ["S", 0.354, 0.8461, 0.9838], ["S", 0.3509, 0.8453, 0.1178], ["Mo", 0.8527, 0.514, 0.0529], ["S", 0.5212, 0.1804, 0.9856], ["S", 0.5174, 0.1787, 0.1185], ["Mo", 0.02, 0.8457, 0.0511], ["S", 0.6855, 0.5124, 0.986], ["S", 0.6847, 0.5119, 0.1196], ["Mo", 0.0207, 0.3459, 0.0531], ["S", 0.6855, 0.0107, 0.9867], ["S", 0.6864, 0.0111, 0.1192], ["B", 0.4876, 0.9189, 0.2677], ["Zr", 0.1514, 0.3336, 0.6053], ["O", 0.6199, 0.8592, 0.5266], ["N", 0.2156, 0.5976, 0.3754], ["O", 0.7379, 0.3906, 0.5508], ["N", 0.337, 0.0219, 0.4688], ["B", 0.2439, 0.3222, 0.8191], ["Zr", 0.0066, 0.3506, 0.757], ["O", 0.9247, 0.4058, 0.3541], ["O", 0.5696, 0.1411, 0.7436], ["Zr", 0.2471, 0.4154, 0.4687], ["O", 0.7596, 0.1136, 0.4844], ["O", 0.7637, 0.8638, 0.7379], ["Zr", 0.4366, 0.2294, 0.7601], ["O", 0.5316, 0.0172, 0.226], ["O", 0.3343, 0.4558, 0.3021], ["Zr", 0.2067, 0.6969, 0.6957], ["O", 0.5967, 0.4194, 0.7484], ["N", 0.153, 0.3638, 0.8117], ["O", 0.6608, 0.9893, 0.671], ["O", 0.5844, 0.1434, 0.5611], ["Zr", 0.179, 0.7851, 0.5681], ["O", 0.6882, 0.2986, 0.262], ["N", 0.6178, 0.4091, 0.3982], ["Zr", 0.7402, 0.9035, 0.3418], ["O", 0.5992, 0.7061, 0.3671], ["Zr", 0.9567, 0.8378, 0.7716], ["Zr", 0.5288, 0.9912, 0.4926], ["O", 0.2913, 0.3291, 0.533], ["N", 0.8637, 0.9101, 0.6074], ["N", 0.3443, 0.7907, 0.7648], ["O", 0.8611, 0.1103, 0.3661], ["O", 0.3763, 0.6089, 0.5074], ["O", 0.1074, 0.9825, 0.3404], ["Zr", 0.2232, 0.0545, 0.6613], ["Zr", 0.4953, 0.4901, 0.6806], ["O", 0.8953, 0.6817, 0.4418], ["O", 0.1038, 0.6417, 0.4984], ["Zr", 0.5516, 0.5063, 0.3424], ["O", 0.492, 0.6167, 0.7387], ["Zr", 0.8444, 0.0173, 0.5417], ["Zr", 0.1219, 0.4173, 0.3308], ["Zr", 0.0463, 0.1014, 0.3994], ["O", 0.4331, 0.137, 0.6543], ["O", 0.3492, 0.0237, 0.3429], ["O", 0.0385, 0.0034, 0.7107], ["O", 0.5292, 0.2896, 0.5006], ["B", 0.29, 0.3173, 0.3142], ["O", 0.8355, 0.8827, 0.277], ["O", 0.2747, 0.0239, 0.7502], ["Zr", 0.95, 0.7871, 0.2835], ["O", 0.1477, 0.2341, 0.3217], ["O", 0.777, 0.1737, 0.8846], ["O", 0.2051, 0.9777, 0.5738], ["O", 0.3982, 0.7592, 0.6581], ["O", 0.0309, 0.5388, 0.7269], ["O", 0.2566, 0.2083, 0.4315], ["O", 0.8769, 0.4266, 0.4614], ["O", 0.3935, 0.286, 0.3265], ["O", 0.3386, 0.2827, 0.7001], ["N", 0.8651, 0.9124, 0.8301], ["Zr", 0.7052, 0.147, 0.8057], ["O", 0.894, 0.1664, 0.5989], ["O", 0.7272, 0.5796, 0.2964], ["Zr", 0.8009, 0.4898, 0.722], ["O", 0.855, 0.1425, 0.7548], ["O", 0.0849, 0.3921, 0.5328], ["O", 0.1318, 0.5953, 0.6103], ["O", 0.6599, 0.6294, 0.504], ["O", 0.3512, 0.8116, 0.2719], ["O", 0.1781, 0.8399, 0.6588], ["O", 0.8392, 0.6229, 0.7958], ["O", 0.0327, 0.4503, 0.2558], ["O", 0.5684, 0.9249, 0.3147], ["Zr", 0.8554, 0.4846, 0.2821], ["O", 0.7875, 0.3323, 0.668], ["O", 0.3327, 0.2789, 0.825], ["Zr", 0.4439, 0.2004, 0.406], ["Zr", 0.034, 0.5977, 0.4118], ["Zr", 0.7117, 0.4933, 0.4737], ["O", 0.0269, 0.103, 0.4931], ["Zr", 0.6207, 0.1485, 0.6562], ["B", 0.2111, 0.9174, 0.4441], ["Zr", 0.2166, 0.1225, 0.5181], ["O", 0.0728, 0.314, 0.4136], ["O", 0.3837, 0.8472, 0.5509], ["Zr", 0.9639, 0.4819, 0.5511], ["B", 0.9379, 0.8211, 0.4351], ["O", 0.1984, 0.8128, 0.4087], ["Zr", 0.5343, 0.8098, 0.7276], ["O", 0.0836, 0.9169, 0.4558], ["O", 0.9778, 0.6616, 0.3382], ["O", 0.0586, 0.2875, 0.6833], ["O", 0.5977, 0.1411, 0.4145], ["O", 0.6028, 0.6852, 0.6279], ["Zr", 0.5521, 0.6957, 0.4561], ["Zr", 0.3551, 0.8064, 0.3613], ["O", 0.6752, 0.5032, 0.6494], ["B", 0.7598, 0.9071, 0.7948], ["Zr", 0.4553, 0.7038, 0.5858], ["B", 0.6123, 0.2707, 0.5395], ["Zr", 0.8094, 0.7049, 0.619], ["B", 0.2218, 0.9822, 0.3183], ["O", 0.1826, 0.9084, 0.2653], ["O", 0.4239, 0.4979, 0.4209], ["Zr", 0.8905, 0.0527, 0.6758], ["O", 0.9407, 0.6608, 0.5712], ["O", 0.8256, 0.3548, 0.7888], ["O", 0.3408, 0.4966, 0.6256], ["O", 0.0987, 0.8296, 0.8237], ["O", 0.1505, 0.1528, 0.6061], ["Zr", 0.8078, 0.234, 0.4147], ["Zr", 0.2985, 0.9131, 0.8105], ["O", 0.4764, 0.1028, 0.8447], ["O", 0.4925, 0.8469, 0.4272], ["O", 0.8961, 0.705, 0.6962], ["O", 0.9349, 0.648, 0.2281], ["N", 0.8685, 0.8884, 0.4112], ["O", 0.6436, 0.9239, 0.8055], ["H", 0.2445, 0.8692, 0.2547], ["H", 0.6182, 0.1028, 0.2349], ["H", 0.0811, 0.4857, 0.2197], ["H", 0.5914, 0.2711, 0.256], ["H", 0.4795, 0.1344, 0.8839], ["H", 0.8788, 0.942, 0.8715], ["H", 0.8404, 0.5928, 0.8344], ["H", 0.8403, 0.262, 0.9023]]}, "structure_after_r2scan": {"lattice_angstrom": [[11.0, 0.0, 0.0], [-5.5, 9.526, 0.0], [0.0, 0.0, 23.294]], "sites_fractional": [["Mo", 0.2227, 0.6929, 0.051], ["S", 0.8903, 0.3611, 0.9871], ["S", 0.8892, 0.3607, 0.1201], ["Mo", 0.3891, 0.0265, 0.0521], ["S", 0.0551, 0.6931, 0.9845], ["S", 0.0592, 0.6945, 0.1184], ["Mo", 0.2228, 0.1936, 0.0525], ["S", 0.8888, 0.86, 0.9861], ["S", 0.8908, 0.8595, 0.1202], ["Mo", 0.3896, 0.5267, 0.0528], ["S", 0.0551, 0.1929, 0.9858], ["S", 0.057, 0.1937, 0.1202], ["Mo", 0.5562, 0.8598, 0.0531], ["S", 0.2227, 0.5248, 0.9852], ["S", 0.2229, 0.5281, 0.1196], ["Mo", 0.5559, 0.3604, 0.0524], ["S", 0.2227, 0.0272, 0.9849], ["S", 0.2232, 0.0267, 0.1193], ["Mo", 0.7226, 0.6932, 0.0533], ["S", 0.3893, 0.3605, 0.9854], ["S", 0.3894, 0.3598, 0.1198], ["Mo", 0.8896, 0.0265, 0.0535], ["S", 0.5565, 0.6936, 0.986], ["S", 0.5558, 0.6932, 0.1203], ["Mo", 0.7226, 0.1925, 0.0531], ["S", 0.3906, 0.8605, 0.9845], ["S", 0.3868, 0.8584, 0.1185], ["Mo", 0.8897, 0.5279, 0.0529], ["S", 0.5569, 0.1938, 0.9856], ["S", 0.5548, 0.1934, 0.1192], ["Mo", 0.0568, 0.8601, 0.0521], ["S", 0.7229, 0.5277, 0.9857], ["S", 0.7221, 0.526, 0.12], ["Mo", 0.0566, 0.36, 0.0531], ["S", 0.723, 0.0254, 0.9867], ["S", 0.7229, 0.0262, 0.1205], ["B", 0.4851, 0.9186, 0.267], ["Zr", 0.1399, 0.3271, 0.606], ["O", 0.6085, 0.8538, 0.5267], ["N", 0.2109, 0.596, 0.3739], ["O", 0.7272, 0.3876, 0.5498], ["N", 0.3283, 0.0163, 0.4709], ["B", 0.2212, 0.3282, 0.8221], ["Zr", 0.9883, 0.3452, 0.7564], ["O", 0.9213, 0.4024, 0.3542], ["O", 0.5515, 0.1477, 0.7413], ["Zr", 0.2395, 0.4077, 0.47], ["O", 0.7527, 0.1061, 0.4831], ["O", 0.7472, 0.8607, 0.7387], ["Zr", 0.4182, 0.2364, 0.7678], ["O", 0.5342, 0.0172, 0.225], ["O", 0.3322, 0.4525, 0.3015], ["Zr", 0.1916, 0.6871, 0.6961], ["O", 0.5812, 0.4194, 0.7496], ["N", 0.1328, 0.3737, 0.8156], ["O", 0.6441, 0.9857, 0.6707], ["O", 0.5807, 0.1406, 0.558], ["Zr", 0.1666, 0.7772, 0.5684], ["O", 0.686, 0.2984, 0.2628], ["N", 0.6143, 0.4081, 0.3976], ["Zr", 0.7345, 0.9005, 0.3413], ["O", 0.5935, 0.7024, 0.3678], ["Zr", 0.9332, 0.8276, 0.7709], ["Zr", 0.5194, 0.9844, 0.4933], ["O", 0.2822, 0.3221, 0.5346], ["N", 0.8482, 0.9034, 0.609], ["N", 0.3312, 0.7879, 0.7641], ["O", 0.8548, 0.1069, 0.3662], ["O", 0.3661, 0.603, 0.5073], ["O", 0.1011, 0.9803, 0.3393], ["Zr", 0.2106, 0.0456, 0.6619], ["Zr", 0.482, 0.4849, 0.6803], ["O", 0.8912, 0.6791, 0.442], ["O", 0.0954, 0.6355, 0.499], ["Zr", 0.547, 0.5047, 0.3416], ["O", 0.4739, 0.6095, 0.7384], ["Zr", 0.8353, 0.0127, 0.5422], ["Zr", 0.1173, 0.4133, 0.3307], ["Zr", 0.042, 0.0977, 0.3998], ["O", 0.4104, 0.1185, 0.6415], ["O", 0.3411, 0.0187, 0.344], ["O", 0.023, 0.9965, 0.7122], ["O", 0.5197, 0.2863, 0.4992], ["B", 0.2867, 0.3141, 0.315], ["O", 0.8284, 0.8801, 0.2763], ["O", 0.2722, 0.0298, 0.7493], ["Zr", 0.9428, 0.784, 0.2841], ["O", 0.1442, 0.2319, 0.3223], ["O", 0.7506, 0.1783, 0.8833], ["O", 0.1602, 0.9529, 0.5729], ["O", 0.3832, 0.7506, 0.6584], ["O", 0.011, 0.5317, 0.7253], ["O", 0.2495, 0.2038, 0.4328], ["O", 0.869, 0.4214, 0.4612], ["O", 0.3895, 0.2821, 0.3279], ["O", 0.3297, 0.2753, 0.7011], ["N", 0.8446, 0.9038, 0.8314], ["Zr", 0.6823, 0.1414, 0.8033], ["O", 0.8864, 0.1615, 0.5992], ["O", 0.7247, 0.5807, 0.2964], ["Zr", 0.7836, 0.4819, 0.7203], ["O", 0.8379, 0.1376, 0.755], ["O", 0.0758, 0.3857, 0.5327], ["O", 0.1188, 0.5856, 0.6104], ["O", 0.6564, 0.63, 0.5034], ["O", 0.3478, 0.813, 0.2704], ["O", 0.1664, 0.8317, 0.6596], ["O", 0.826, 0.6133, 0.7957], ["O", 0.0315, 0.4518, 0.2558], ["O", 0.5633, 0.9226, 0.3146], ["Zr", 0.8541, 0.4834, 0.2825], ["O", 0.7714, 0.3259, 0.6657], ["O", 0.3085, 0.2824, 0.8289], ["Zr", 0.4382, 0.1988, 0.4074], ["Zr", 0.0287, 0.5935, 0.4125], ["Zr", 0.7066, 0.4921, 0.4736], ["O", 0.0181, 0.0958, 0.4935], ["Zr", 0.6007, 0.1417, 0.6552], ["B", 0.2047, 0.9138, 0.444], ["Zr", 0.2069, 0.1137, 0.5198], ["O", 0.0683, 0.311, 0.4134], ["O", 0.3725, 0.8422, 0.5515], ["Zr", 0.9523, 0.4736, 0.5514], ["B", 0.9329, 0.8176, 0.4335], ["O", 0.192, 0.8074, 0.4096], ["Zr", 0.5206, 0.8038, 0.727], ["O", 0.0777, 0.9163, 0.4529], ["O", 0.9712, 0.6583, 0.3389], ["O", 0.0477, 0.2813, 0.6848], ["O", 0.5886, 0.1364, 0.4152], ["O", 0.5896, 0.6803, 0.6286], ["Zr", 0.5413, 0.6904, 0.4559], ["Zr", 0.3493, 0.8056, 0.3606], ["O", 0.6587, 0.4938, 0.648], ["B", 0.7419, 0.9036, 0.7962], ["Zr", 0.4423, 0.6979, 0.586], ["B", 0.6036, 0.2669, 0.5377], ["Zr", 0.7936, 0.6967, 0.6166], ["B", 0.2157, 0.9794, 0.3179], ["O", 0.1775, 0.9064, 0.2648], ["O", 0.4162, 0.4928, 0.4213], ["Zr", 0.8781, 0.0479, 0.6768], ["O", 0.9272, 0.6496, 0.5707], ["O", 0.8063, 0.3487, 0.7865], ["O", 0.3278, 0.4913, 0.6258], ["O", 0.0848, 0.827, 0.8186], ["O", 0.1421, 0.1483, 0.6079], ["Zr", 0.799, 0.2283, 0.4146], ["Zr", 0.2852, 0.9105, 0.8091], ["O", 0.4615, 0.1013, 0.8445], ["O", 0.4848, 0.8425, 0.4266], ["O", 0.8759, 0.6981, 0.6946], ["O", 0.9334, 0.6467, 0.2284], ["N", 0.8643, 0.8838, 0.408], ["O", 0.6261, 0.9216, 0.8056], ["H", 0.239, 0.8669, 0.254], ["H", 0.621, 0.1019, 0.235], ["H", 0.0849, 0.4975, 0.2216], ["H", 0.5876, 0.2651, 0.2574], ["H", 0.4736, 0.1289, 0.8846], ["H", 0.8542, 0.9275, 0.8736], ["H", 0.842, 0.5829, 0.8322], ["H", 0.819, 0.2696, 0.8973]]}, "definitions": "The barrier for holes is the channel's valence edge less the insulator's, and that for electrons is the insulator's conduction edge less the channel's. By our own rule, the glass's valence edge passes over one filled level for every 20 anions, which in oxides usually puts it 0.2 to 0.7 eV under the highest, and with nitrogen can put it further. Its conduction edge passes over up to as many empty levels that are spread over fewer than ten atoms.", "run_times": ["r²SCAN and HSE06 on the channel in our DFT code, 2 runs (3 to 12 atoms): 8 to 30 s each on 16 vCPUs (AMD EPYC, Intel Xeon).", "melt, quench and vibrations of the glass with PET-MAD, 6 runs (104 atoms): 1,571 to 3,755 s each on 4 vCPUs (AMD EPYC).", "r²SCAN relaxation of the glass in our DFT code, 6 runs (104 atoms): 183 to 572 s each on 16 vCPUs (AMD EPYC).", "levels of the glass in our DFT code, once with HSE06 and twice with dielectric-dependent PBE0, 6 runs (104 atoms): 199 to 357 s each on 16 vCPUs (AMD EPYC, Intel Xeon).", "melt and quench of the film with PET-MAD, 16 runs (127 atoms): 1,242 to 2,470 s each on 4 vCPUs (AMD EPYC, Intel Xeon).", "relaxation of the sheet on the film with PET-MAD and D3, 16 runs (163 atoms): 419 to 796 s each on 4 vCPUs (AMD EPYC).", "r²SCAN+rVV10 relaxation of the stack in our DFT code, 16 runs (163 atoms): 75 to 118 s each on 16 vCPUs (AMD EPYC, Intel Xeon)."]}